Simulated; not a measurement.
{"formula": "PdZnAl", "space_group": "I4mm", "property": "Bader charges", "method": {"name": "r²SCAN, with Bader's analysis of the density", "program": "our DFT code", "known_error": "In our tests on over 100 crystals, our DFT code's and VASP's mean charges of an element differed by 0.01 e in the median, and by about 0.3 e at most, in perchlorates, where our DFT code's match a calculation with all the electrons."}, "notes": ["A Bader charge is not an oxidation state: in a salt it's usually smaller, and in an alloy it also counts how the atoms share the space.", "Our own script averages the atoms' charges, and gives any maximum of the density on a bond between two like atoms of a non-metal or metalloid to those atoms.", "Electrons between the atoms, as in an electride, count as an atom's unless the density has a maximum there."], "values": {"mean_charges_e": {"Pd": -1.47, "Zn": -0.1, "Al": 1.57}, "mean_basin_volumes_Å3": {"Pd": 20.7, "Zn": 13.9, "Al": 8.0}}, "structure": {"cell": {"a": 3.18, "c": 8.419}, "sites": [["Pd", "2a", 0, 0, 0], ["Zn", "2a", 0, 0, 0.3303], ["Al", "2a", 0, 0, 0.6577]], "relaxed_in": "r²SCAN", "starting_structure": "a calculated one from the Alexandria database"}, "ground_state": {"method": "r²SCAN", "program": "our DFT code", "energy_above_hull_meV_per_atom": 68, "magnetic_order": "none"}, "run_times": {"this_property": ["Our DFT code, r²SCAN single point with Bader charges (3 atoms, 5,400 k-points): 38 s on 4 vCPUs (Intel Xeon)."]}}